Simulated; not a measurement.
{"formula": "Pt6Cu5Al", "space_group": "Cmmm", "property": "optical response and colour of a metal", "method": {"name": "r²SCAN", "program": "dft", "known_error": "In our tests on 21 metals, its reflectance near 633 nm missed the measured one by 4 percentage points in the median, but by 19 to 28 in copper, TiN and AuAl₂, and in an earlier test by 38 in VN."}, "notes": ["The spectrum is that of independent particles, without local fields or spin–orbit coupling. The free electrons' damping isn't calculated, but taken as 0.1 eV. The transitions between bands are smeared by 0.1 eV, and their lifetimes, which would smooth peaks and dips, are left out.", "A reflectance is a flat surface's at normal incidence, and the colour is that of its mirror reflection in daylight. They and ε are means over polarisations. The film is free-standing and has that mean ε, and the sunlight is AM1.5G. The sphere is far smaller than the wavelength, and a value for a range is a mean over photon energy.", "r²SCAN puts the filled d bands of Cu too high, so any transitions from them begin too low, in a true metal by some tenths of an eV.", "The lowest plasmon is taken as the first energy at which ε₁ rises through zero with an ε₂ under 2, or under 5 if that zero is sharp."], "values": {"unscreened_plasma_energy_of_free_electrons_eV": 6.04, "least_unscreened_plasma_energy_over_polarisations_eV": 5.93, "polarisation_of_plasmon_and_onset": "none, as they are those of the mean ε", "lowest_plasmon_eV": null, "interband_onset_eV": null, "reflectance_percent": {"450 nm": 54, "550 nm": 56, "633 nm": 59, "650 nm": 60}, "permittivity_at_633_nm": {"ε1": -6.3, "ε2": 16}, "interband_ε2": {"0.5 eV": 60, "0.75 eV": 39, "1 eV": 30, "1.25 eV": 24, "1.5 eV": 20, "2 eV": 16, "3 eV": 14, "5 eV": 5.4}, "plasmonic_quality_−ε1/ε2_at_633_nm": 0.39, "colour_CIELAB": {"L*": 80, "a*": 2, "b*": 2, "C*": 3}, "sunlight_absorbed_by_an_opaque_piece_percent": 33, "daylight_through_a_10_nm_film_percent": 27, "width_of_hyperbolic_range_eV": 0.0, "absorption_of_a_small_sphere_in_water_um2_per_um3": {"400 to 700 nm": 17, "700 to 1350 nm": 4.8}, "mean_interband_ε2_from_800_to_2500_nm": 32}, "structure": {"cell": {"a": 3.95, "b": 11.824, "c": 6.958}, "sites": [["Pt", "4k", 0, 0, 0.2595], ["Pt", "8n", 0, 0.3339, 0.2491], ["Cu", "2b", 0.5, 0, 0], ["Cu", "4i", 0, 0.1636, 0], ["Cu", "4j", 0, 0.1718, 0.5], ["Al", "2c", 0.5, 0, 0.5]], "relaxed_in": "r²SCAN", "starting_structure": "a calculated one from the Alexandria database"}, "ground_state": {"method": "r²SCAN", "program": "dft", "energy_above_hull_meV_per_atom": 4, "magnetic_order": "none"}, "notes_on_the_results": {"notes": ["The free electrons' plasma energy is 6.04 eV (6.2 along a, 6.0 along b and 5.9 along c). The mean ε₁ first rises through zero at 5.35 eV, but with an ε₂ of 5.2 that is too damped to count as a plasmon. The mean ε has no plasmon up to 24 eV.", "The mean ε₂ of the transitions between bands is already over 1 at 0.3 eV, the lowest energy that is looked at, so no onset is given.", "At 633 nm, by axis, ε is −4.3 + 16i along a, −3.9 + 17i along b and −11 + 16i along c. Depending on the polarisation, it reflects 56% along a, 56% along b and 66% along c, a contrast of 10 points.", "The absorption of a small sphere of it in water has no strong, clear peak between 0.5 and 5 eV, but rises to 76 μm² per μm³ by 5 eV. The sphere's plasmon needs ε₁ near −3.5 and a small ε₂.", "From 5.86 eV to 6.57 eV, ε₁ is negative for one polarisation and positive for another, and that is the widest of several such stretches. But to count as hyperbolic it has to be larger in size than ε₂ in both, and no such range is 0.05 eV wide. Within that stretch it comes nearest at 6.16 eV, where ε is −0.29 + 5.2i along a, −0.31 + 5.2i along b and 0.98 + 4.9i along c."]}, "run_times": {"this_property": ["r²SCAN single point with independent-particle optics (12 atoms, 400 k-points, 187 bands, k·p interpolation between the k-points): 4.3 min on 4 vCPUs (AMD EPYC)."]}}